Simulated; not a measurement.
{"formula": "Pd7BiAs2", "space_group": "I4/mmm", "property": "relaxed structure and formation energy", "method": {"name": "r²SCAN", "program": "dft", "known_error": "On compounds other than oxides and halides in our tests, it missed measured formation enthalpies by 0.06 eV per atom and volumes by 1.6% on average. Its competing phases and elements may have used any of our builds. Put on one zero, their energies agreed within 0.13 meV per atom in nine of ten, but about one magnetic run in fifty ended in another state."}, "notes": ["A learned potential took the relaxation's first steps, and DFT finished it. No distortion of lower symmetry was looked for, except any that an order of spins or orbitals brings, so the crystal may be unstable against one.", "The values with spin–orbit coupling rest on a further run, with no atom moved. All the others leave it out. In our tests on four compounds of Pb, formation energies lay 0.12 eV per atom below measured enthalpies on average without the coupling, and 0.03 below with it.", "The hull is built from a list of measured and predicted phases of these elements, in the same method. Most of those were relaxed by a learned potential and then loosely by DFT, which in a few left the potential's cell as it was.", "In our tests the cohesive energies of 22 transition metals missed by 0.4 eV per atom on average, and a compound carries its elements' errors in proportion.", "Without spin–orbit coupling, which lowers free atoms of Tl, Pb, Bi and Po, the cohesive energy is too high.", "The states at the Fermi level are averaged over about 0.1 eV.", "A label such as Pd1 counts that element's sites, in the structure's order.", "The formation energy is relative to fcc Pd (ferromagnetic in r²SCAN, unlike the real metal; the moments lower that metal by about 10 meV per Pd atom), rhombohedral Bi and black As (not its usual form).", "Our list of phases has no other structure of this formula, so none was compared."], "caution": "Some of these results are doubtful; see the notes after them.", "structure": {"cell": {"a": 4.118, "c": 20.057}, "sites": [["Pd", "2a", 0, 0, 0], ["Pd", "4d", 0, 0.5, 0.25], ["Pd", "8g", 0, 0.5, 0.1052], ["Bi", "2b", 0, 0, 0.5], ["As", "4e", 0, 0, 0.1739]], "relaxed_in": "r²SCAN", "before_relaxation": {"source": "a calculated one from the Alexandria database", "space_group": "I4/mmm", "cell": {"a": 4.148, "c": 20.319}, "sites": [["Pd", "2a", 0, 0, 0], ["Pd", "4d", 0, 0.5, 0.25], ["Pd", "8g", 0, 0.5, 0.1055], ["Bi", "2b", 0, 0, 0.5], ["As", "4e", 0, 0, 0.1744]]}}, "values": {"formation_energy_eV_per_atom": -0.334, "energy_above_hull_meV_per_atom": 21, "cohesive_energy_eV_per_atom": 4.01, "band_gap_eV": 0.0, "states_at_fermi_level_per_eV_per_atom": 0.51, "unenhanced_sommerfeld_coefficient_mJ_per_K2_per_mol_of_atoms": 1.21, "density_g_per_cm3": 10.78, "volume_Å3_per_atom": 17.01, "magnetic_order": "none", "formation_energy_with_spin_orbit_eV_per_atom": -0.308, "band_gap_with_spin_orbit_eV": 0.0, "states_at_fermi_level_with_spin_orbit_per_eV_per_atom": 0.53, "dimensions_of_bonding": 3, "is_polar": false, "nearest_neighbours_Å": {"Pd–As": 2.48, "Pd–Bi": 2.91}, "neighbours": {"Pd1": "4 Bi at 2.91 Å and 8 Pd at 2.95 Å [cuboctahedron]", "Pd2": "4 As at 2.56 Å and 6 Pd (2 at 2.90 and 4 at 2.91 Å) [PdAs₄ tetrahedron]", "Pd3": "2 As at 2.48 Å (112° apart), 7 Pd (1 at 2.90, 4 at 2.91 and 2 at 2.95 Å) and 2 Bi at 2.95 Å", "Bi": "12 Pd (4 at 2.91 and 8 at 2.95 Å) [cuboctahedron]", "As": "8 Pd (4 at 2.48 and 4 at 2.56 Å) [AsPd₈ cube]"}, "lowest_mixture_of_other_formulas": [{"formula": "Pd3As", "space_group": "I-4", "share_of_atoms": 0.8, "formation_energy_eV_per_atom": -0.368, "structure_is_from": "the Materials Project"}, {"formula": "PdBi", "space_group": "P6_3/mmc", "share_of_atoms": 0.2, "formation_energy_eV_per_atom": -0.298, "structure_is_from": "the Materials Project"}], "energy_above_that_mixture_meV_per_atom": 21}, "notes_on_the_results": {"notes": ["In a separate calculation of its elastic constants at 0 K, a strain lowered the structure's energy, so it came out mechanically unstable. These values are for it undistorted.", "Through its 4 As, Pd2 shares edges with 6 Pd, and corners with 16 Pd (Pd–As–Pd 107 to 177°). Through its 2 As, Pd3 shares an edge with 1 Pd, and corners with 12 Pd (Pd–As–Pd 72 to 177°). That count leaves out Bi.", "The relaxed crystal is itself among the listed phases, one from Alexandria.", "No lower state came from starting with parallel spins."]}, "run_times": {"relaxation_and_ground_state": ["The learned potential PET-MAD, first guess at the structure, which DFT may not use (10 atoms): 13 s on 4 vCPUs (Intel Xeon).", "r²SCAN single point, 5 runs (10 atoms): from 7 s (243 k-points, light settings) to 15 s (576 k-points) on 4 vCPUs, summing to 59 s.", "r²SCAN relaxation, 2 runs (10 atoms): 9 s (243 k-points, 7 steps) and 10 s (576 k-points, 4 steps) on 16 vCPUs (AMD EPYC).", "r²SCAN single point with band energies (10 atoms, 256 k-points, bands at 157 k-points): 11 s on 16 vCPUs (AMD EPYC).", "r²SCAN single point with density of states (10 atoms, 147 k-points, 1,176-point k-mesh for the density of states): 20 s on 4 vCPUs (AMD EPYC).", "r²SCAN+SOC single point with density of states (10 atoms, 147 k-points, 1,176-point k-mesh for the density of states): 21 s on 16 vCPUs (AMD EPYC).", "Together these used 20 vCPU-minutes."]}}